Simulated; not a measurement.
{"formula": "PrZnPO", "space_group": "R-3m", "property": "elastic stiffness", "method": {"name": "r²SCAN, from the stresses under strains of about 1% with the atoms relaxed, at 0 K", "program": "our DFT code", "known_error": "In our tests of r²SCAN on semiconductors and insulators without moments, the bulk modulus was typically 6% from the measured one (167 crystals), and the shear modulus 4%, mostly too high (57)."}, "notes": ["The constants are the independent ones, in Voigt's notation, with x along a and y in the plane of a and b.", "The first three moduli are a polycrystal's, as Hill's means of Reuss's and Voigt's bounds, and they give the sound speeds and the Debye temperature. The hydrostatic bulk modulus is a single crystal's, in the limit of zero pressure. The minimum conductivity is Cahill's estimate of what vibrations alone would carry in the same solid fully disordered, at high temperature, and isn't the crystal's.", "An elastically stable crystal can still have unstable vibrations.", "With 4f held in the core, any softening from those electrons' order or their response to a strain is left out. In our tests on 19 such crystals of trivalent lanthanides, eight of them elements, the bulk modulus was typically 4% from the measured one.", "The remaining notes are on the crystal's structure and ground state.", "Pr is calculated as trivalent, with its 4f electrons held in the core, so their moment and levels are left out. Its PAW file is pslibrary's, regenerated with an added f projector that was set by agreement with VASP.", "Pr's filled 4f level can really lie above the anions' bands, and narrow the gap greatly.", "The gap in r²SCAN is typically 20 to 30% too narrow, by our tests."], "caution": "The crystal's structure or ground state is in some doubt; see the notes after the results.", "values": {"bulk_modulus_GPa": 103, "shear_modulus_GPa": 55.6, "young_modulus_GPa": 141, "poisson_ratio": 0.27, "elastically_stable": true, "elastic_constants_GPa": {"C11": 190, "C12": 73.8, "C13": 55.0, "C33": 178, "C44": 48.4, "C14": -0.1}, "density_g_per_cm3": 5.8, "hydrostatic_bulk_modulus_GPa": 102, "bulk_modulus_bounds_GPa": [102, 103], "shear_modulus_bounds_GPa": [55.1, 56.0], "universal_anisotropy_index": 0.09, "bulk_over_shear_modulus": 1.85, "young_moduli_along_x_y_z_GPa": [155, 155, 155], "linear_compressibilities_along_x_y_z_per_TPa": [3.0, 3.0, 3.75], "longitudinal_sound_speed_km_per_s": 5.52, "transverse_sound_speed_km_per_s": 3.1, "mean_sound_speed_km_per_s": 3.45, "debye_temperature_K": 390, "minimum_lattice_thermal_conductivity_W_per_m_K": 0.94}, "structure": {"cell": {"a": 4.004, "c": 31.35}, "sites": [["Pr", "6c", 0, 0, 0.1182], ["Zn", "6c", 0, 0, 0.304], ["P", "6c", 0, 0, 0.3847], ["O", "6c", 0, 0, 0.195]], "relaxed_in": "r²SCAN", "starting_structure": "a calculated one from the Materials Project"}, "ground_state": {"method": "r²SCAN", "program": "our DFT code", "energy_above_hull_meV_per_atom": 0, "magnetic_order_without_4f_moments": "none"}, "notes_on_the_results": {"notes": ["The remaining notes are on the crystal's structure and ground state.", "Learned potentials relaxed some other structures of this formula and put them higher, and DFT didn't calculate them, so one may still be lower."]}, "run_times": {"this_property": ["Our DFT code, r²SCAN relaxation in a fixed cell for the elastic constants, 4 runs (8 atoms, 147 k-points, 4 steps): 10 to 12 s each on 16 vCPUs (AMD EPYC), summing to 43 s.", "Our DFT code, r²SCAN relaxation in a fixed cell for the elastic constants (8 atoms, 147 k-points, 4 steps): 15 s on 4 vCPUs (AMD EPYC).", "Together these used 12 vCPU-minutes."]}}